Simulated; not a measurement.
{"material": "amorphous Ga₀.₈Sr₀.₂O₁.₄ on GaN", "family": "amorphous insulators on GaN and silicon carbide", "design": {"channel": "GaN", "host": "Ga", "guest": "Sr", "share": 0.2, "nitrogen": 0}, "what": "one cell of amorphous Ga₀.₈Sr₀.₂O₁.₄", "formula": "Ga40Sr10O70", "method": "Quenched from the melt with the learned potential PET-MAD, which also gave the vibrations, and relaxed with its cell in r²SCAN (our DFT code). The gap with vibrations is from one snapshot, so its difference from the gap at rest is noisy. A gap is at Γ. It passes over one filled level for every 20 anions, and up to as many empty ones that are spread over fewer than ten atoms. The optical permittivity is from r²SCAN in VASP.", "check_against_measurements": {"summary": "Barriers for holes were compared with 18 photoemission values from three groups, mostly of simple oxides on GaN. A change of insulator within one group's values was 0.63 eV off, against 1.03 eV for predicting no change, but among the metal oxides alone it was hardly better than predicting no change. Barriers for electrons failed the same check (1.6 eV off, no better than no change), and oxynitrides, the interface's own dipole and the other properties are unchecked.", "properties": {"barrier for holes": {"bar": "missed, with an error in a change of 0.63 eV, where 0.5 was allowed and predicting no change gives 1.03", "least_change_taken_as_resolved": "0.65 eV"}}, "failed": {"barrier for electrons": "an error in a change of 1.63 eV, against a bar of 0.50 and 1.60 for predicting no change"}}, "known_limit": "Against 12 measured cases on GaN and SiC, ten of this method's conduction edges were within about 0.8 eV, as often high as low. MgO's was about 3 eV too low, and that of an oxide of Al and Ti 1.5 eV too high. So a change in the barrier for electrons between insulators was no better than predicting none.", "caveats": ["By our own rule, a cell is partly crystallised if its cations' strongest Bragg peak is over half a perfect crystal's. Glassy ones have 0.15 to 0.4 of it, and some lie between.", "The hybrid's gaps of these glasses can miss those of real films by about 2 eV either way. Silica's is 9.9 eV against a measured 8.9 (Afanas'ev and Stesmans, 2000), and MgO's barriers on GaN are 2.3 eV for holes and 0.1 for electrons, against a measured 1.2 and 2.8 (Supardan and colleagues, 2019)."], "quench_ps": 15.0, "partly_crystallised": false, "density_g_cm3": 4.699, "optical_permittivity_zz": 3.208, "gap_ev": {"r2scan": 2.877, "hse06": 3.989, "dielectric_dependent_pbe0": 5.322, "dielectric_dependent_pbe0_with_vibrations": 5.207}, "cations": {"Ga": {"anions_around": 4.175, "median_bond_angstrom": 1.86}, "Sr": {"anions_around": 6.3, "median_bond_angstrom": 2.563}}, "largest_force_left_ev_angstrom": 0.042, "structure_from_learned_potential": {"lattice_angstrom": [[11.926, 0.0, 0.0], [0.0, 11.926, 0.0], [0.0, 0.0, 11.926]], "sites_fractional": [["O", 0.2943, 0.8673, 0.9417], ["Ga", 0.237, 0.9041, 0.3303], ["O", 0.3557, 0.4272, 0.2682], ["O", 0.5422, 0.2661, 0.1646], ["Ga", 0.6913, 0.9634, 0.9777], ["O", 0.168, 0.7631, 0.0778], ["Ga", 0.9625, 0.1508, 0.1211], ["Sr", 0.3146, 0.4248, 0.4721], ["O", 0.609, 0.1901, 0.6619], ["Ga", 0.3115, 0.4354, 0.942], ["O", 0.9191, 0.4008, 0.2276], ["O", 0.8452, 0.9836, 0.722], ["O", 0.6794, 0.7613, 0.2491], ["Sr", 0.481, 0.7109, 0.5403], ["O", 0.1689, 0.2659, 0.4176], ["O", 0.7014, 0.1005, 0.9075], ["O", 0.2083, 0.1062, 0.9244], ["O", 0.7283, 0.3165, 0.3578], ["Ga", 0.6482, 0.3968, 0.4677], ["Ga", 0.1143, 0.3837, 0.7551], ["O", 0.7125, 0.3419, 0.8457], ["O", 0.8576, 0.2102, 0.7436], ["O", 0.4323, 0.0691, 0.0384], ["O", 0.3625, 0.2722, 0.6286], ["O", 0.4271, 0.987, 0.81], ["Ga", 0.8721, 0.3893, 0.0784], ["Ga", 0.4937, 0.2185, 0.5635], ["Sr", 0.6266, 0.9892, 0.7207], ["Ga", 0.2619, 0.6152, 0.7174], ["Ga", 0.8334, 0.1833, 0.8994], ["O", 0.0044, 0.4877, 0.737], ["Ga", 0.3362, 0.0199, 0.9287], ["O", 0.9513, 0.3779, 0.4619], ["Ga", 0.7256, 0.4875, 0.8967], ["Ga", 0.5482, 0.6422, 0.0233], ["O", 0.0579, 0.6514, 0.933], ["O", 0.792, 0.5868, 0.2212], ["Ga", 0.9375, 0.0917, 0.6658], ["O", 0.4594, 0.7401, 0.7467], ["Ga", 0.9332, 0.5446, 0.2792], ["O", 0.1837, 0.7395, 0.7636], ["O", 0.594, 0.5777, 0.8835], ["O", 0.2392, 0.5162, 0.0581], ["Ga", 0.9443, 0.8963, 0.0339], ["O", 0.4514, 0.7595, 0.0138], ["Ga", 0.3958, 0.2999, 0.1897], ["O", 0.1611, 0.0374, 0.3611], ["Ga", 0.7226, 0.8759, 0.4773], ["O", 0.9301, 0.7761, 0.1378], ["Ga", 0.1818, 0.1739, 0.2926], ["Ga", 0.736, 0.6448, 0.3682], ["O", 0.3328, 0.1683, 0.2486], ["O", 0.7367, 0.9694, 0.3528], ["O", 0.7271, 0.7834, 0.7233], ["O", 0.7275, 0.399, 0.5989], ["Ga", 0.1571, 0.7796, 0.9125], ["Ga", 0.3835, 0.3919, 0.7172], ["O", 0.1026, 0.2694, 0.6557], ["O", 0.3273, 0.3038, 0.049], ["O", 0.0795, 0.0364, 0.7136], ["O", 0.8934, 0.6165, 0.4067], ["O", 0.1135, 0.2041, 0.1431], ["Ga", 0.8811, 0.3063, 0.3458], ["Sr", 0.5443, 0.237, 0.9592], ["O", 0.2394, 0.4575, 0.6943], ["O", 0.1098, 0.8123, 0.3326], ["O", 0.4184, 0.0997, 0.5054], ["Sr", 0.6923, 0.1517, 0.2463], ["Sr", 0.9517, 0.9892, 0.3622], ["O", 0.685, 0.7288, 0.4828], ["Ga", 0.4489, 0.837, 0.8675], ["Ga", 0.4798, 0.5914, 0.7849], ["Ga", 0.6412, 0.9078, 0.2476], ["O", 0.9673, 0.1321, 0.5203], ["O", 0.6672, 0.9891, 0.123], ["O", 0.3347, 0.6909, 0.2222], ["O", 0.8158, 0.8698, 0.9539], ["Sr", 0.2326, 0.1161, 0.5898], ["O", 0.5111, 0.3313, 0.4615], ["O", 0.8169, 0.6055, 0.8498], ["Ga", 0.4044, 0.0431, 0.1849], ["Ga", 0.8622, 0.8374, 0.674], ["O", 0.0535, 0.8983, 0.9235], ["Ga", 0.7239, 0.2861, 0.7005], ["Ga", 0.4631, 0.9715, 0.4433], ["O", 0.2784, 0.6417, 0.5657], ["O", 0.6066, 0.8661, 0.892], ["O", 0.7358, 0.4493, 0.0441], ["Sr", 0.1239, 0.7691, 0.5635], ["O", 0.0576, 0.5901, 0.1986], ["O", 0.1785, 0.3497, 0.8953], ["O", 0.8716, 0.8759, 0.5226], ["O", 0.5781, 0.9169, 0.5303], ["O", 0.9755, 0.1279, 0.9419], ["O", 0.3379, 0.8777, 0.4453], ["O", 0.955, 0.9999, 0.1429], ["O", 0.4264, 0.3669, 0.8597], ["Ga", 0.0758, 0.0406, 0.8646], ["Ga", 0.0766, 0.7443, 0.2], ["Ga", 0.087, 0.5451, 0.0459], ["Ga", 0.3218, 0.7906, 0.1023], ["O", 0.9893, 0.4397, 0.0006], ["O", 0.4808, 0.529, 0.0967], ["O", 0.6936, 0.6984, 0.023], ["O", 0.5103, 0.9897, 0.2906], ["O", 0.3389, 0.5741, 0.8547], ["O", 0.9608, 0.7171, 0.6895], ["O", 0.8405, 0.2366, 0.0573], ["Ga", 0.1916, 0.239, 0.0087], ["Ga", 0.786, 0.7174, 0.1413], ["O", 0.3057, 0.9231, 0.1907], ["O", 0.9098, 0.1734, 0.2749], ["Ga", 0.344, 0.5495, 0.1733], ["Ga", 0.7297, 0.7506, 0.8728], ["Ga", 0.9698, 0.617, 0.8122], ["Ga", 0.0426, 0.2688, 0.5149], ["Sr", 0.6251, 0.4473, 0.2127], ["Sr", 0.8717, 0.5366, 0.5886], ["O", 0.6311, 0.533, 0.398], ["O", 0.4712, 0.5077, 0.6565]]}, "structure_after_r2scan": {"lattice_angstrom": [[11.768, 0.039, 0.083], [0.039, 12.177, -0.016], [0.083, -0.016, 11.8]], "sites_fractional": [["O", 0.2968, 0.8694, 0.9391], ["Ga", 0.2339, 0.9076, 0.3293], ["O", 0.3539, 0.4249, 0.2683], ["O", 0.5429, 0.2668, 0.1658], ["Ga", 0.6892, 0.9662, 0.9783], ["O", 0.171, 0.7638, 0.0793], ["Ga", 0.9599, 0.1497, 0.1199], ["Sr", 0.3114, 0.4232, 0.4728], ["O", 0.6151, 0.19, 0.6576], ["Ga", 0.311, 0.4329, 0.9423], ["O", 0.9193, 0.4023, 0.2236], ["O", 0.8481, 0.9839, 0.7227], ["O", 0.6776, 0.7662, 0.2518], ["Sr", 0.4827, 0.7048, 0.5392], ["O", 0.1682, 0.2631, 0.4163], ["O", 0.7008, 0.1002, 0.907], ["O", 0.2116, 0.1053, 0.9227], ["O", 0.7267, 0.3215, 0.3569], ["Ga", 0.6461, 0.4001, 0.4703], ["Ga", 0.1134, 0.3843, 0.7539], ["O", 0.7118, 0.3449, 0.8444], ["O", 0.859, 0.2095, 0.744], ["O", 0.4358, 0.0684, 0.0357], ["O", 0.3634, 0.272, 0.6311], ["O", 0.4285, 0.9827, 0.8028], ["Ga", 0.873, 0.3895, 0.0728], ["Ga", 0.4956, 0.2185, 0.5631], ["Sr", 0.626, 0.9913, 0.7186], ["Ga", 0.2568, 0.6105, 0.7159], ["Ga", 0.8341, 0.1812, 0.8999], ["O", 0.0081, 0.4932, 0.7357], ["Ga", 0.3403, 0.0181, 0.9257], ["O", 0.9496, 0.3772, 0.4608], ["Ga", 0.726, 0.4888, 0.8937], ["Ga", 0.5477, 0.6384, 0.0232], ["O", 0.0575, 0.6555, 0.9351], ["O", 0.7887, 0.5893, 0.2205], ["Ga", 0.9394, 0.0916, 0.6671], ["O", 0.4622, 0.736, 0.7467], ["Ga", 0.9313, 0.5427, 0.277], ["O", 0.1884, 0.7387, 0.7645], ["O", 0.5921, 0.5746, 0.8828], ["O", 0.2383, 0.5139, 0.0594], ["Ga", 0.9434, 0.8976, 0.0367], ["O", 0.4495, 0.753, 0.0124], ["Ga", 0.3938, 0.2978, 0.1909], ["O", 0.1585, 0.039, 0.3573], ["Ga", 0.724, 0.8689, 0.4781], ["O", 0.9287, 0.7792, 0.141], ["Ga", 0.179, 0.1731, 0.29], ["Ga", 0.7342, 0.6416, 0.3693], ["O", 0.3326, 0.166, 0.2465], ["O", 0.7356, 0.9688, 0.3584], ["O", 0.7289, 0.7883, 0.7246], ["O", 0.7278, 0.4012, 0.6004], ["Ga", 0.1597, 0.7805, 0.9135], ["Ga", 0.3863, 0.3925, 0.7159], ["O", 0.0991, 0.2707, 0.6561], ["O", 0.327, 0.3029, 0.0488], ["O", 0.0832, 0.0368, 0.7129], ["O", 0.8924, 0.6113, 0.4071], ["O", 0.1121, 0.2026, 0.1408], ["Ga", 0.8809, 0.3089, 0.3423], ["Sr", 0.5475, 0.2406, 0.9596], ["O", 0.2398, 0.4556, 0.6901], ["O", 0.1082, 0.8156, 0.3325], ["O", 0.4245, 0.0982, 0.5087], ["Sr", 0.6834, 0.1525, 0.26], ["Sr", 0.9497, 0.9912, 0.3621], ["O", 0.6913, 0.7239, 0.4888], ["Ga", 0.4475, 0.835, 0.8646], ["Ga", 0.4775, 0.5904, 0.7844], ["Ga", 0.6433, 0.9109, 0.2489], ["O", 0.9673, 0.1326, 0.5202], ["O", 0.6702, 0.9945, 0.1261], ["O", 0.3343, 0.6858, 0.2262], ["O", 0.8143, 0.8701, 0.957], ["Sr", 0.2326, 0.1201, 0.588], ["O", 0.5107, 0.3298, 0.4604], ["O", 0.8155, 0.6063, 0.844], ["Ga", 0.4053, 0.0415, 0.1833], ["Ga", 0.8666, 0.8397, 0.6757], ["O", 0.0555, 0.8983, 0.9247], ["Ga", 0.726, 0.2875, 0.6997], ["Ga", 0.4609, 0.9687, 0.4473], ["O", 0.2775, 0.6387, 0.5638], ["O", 0.6043, 0.8688, 0.8952], ["O", 0.7358, 0.4518, 0.0427], ["Sr", 0.1323, 0.7757, 0.5627], ["O", 0.0565, 0.5931, 0.1979], ["O", 0.1793, 0.3469, 0.8933], ["O", 0.8747, 0.8736, 0.5219], ["O", 0.5751, 0.9068, 0.5305], ["O", 0.9757, 0.1233, 0.9424], ["O", 0.3297, 0.8836, 0.4499], ["O", 0.9531, 0.0019, 0.144], ["O", 0.4296, 0.3685, 0.8593], ["Ga", 0.0794, 0.0372, 0.8658], ["Ga", 0.0753, 0.7442, 0.2015], ["Ga", 0.0861, 0.5478, 0.0445], ["Ga", 0.3252, 0.7862, 0.1075], ["O", 0.9891, 0.4458, 0.9945], ["O", 0.4808, 0.5269, 0.0971], ["O", 0.6929, 0.6974, 0.0225], ["O", 0.5092, 0.9909, 0.293], ["O", 0.3341, 0.5698, 0.8533], ["O", 0.9651, 0.7203, 0.6906], ["O", 0.8417, 0.2401, 0.0541], ["Ga", 0.193, 0.2372, 0.0053], ["Ga", 0.784, 0.7191, 0.142], ["O", 0.3106, 0.9198, 0.1906], ["O", 0.9066, 0.1754, 0.2745], ["Ga", 0.3424, 0.5469, 0.1751], ["Ga", 0.7289, 0.7545, 0.8743], ["Ga", 0.9717, 0.6202, 0.8126], ["Ga", 0.0388, 0.2686, 0.5148], ["Sr", 0.6237, 0.4448, 0.2141], ["Sr", 0.8669, 0.544, 0.5933], ["O", 0.6257, 0.5344, 0.4013], ["O", 0.4734, 0.507, 0.6546]]}, "run_times": ["r²SCAN and HSE06 on the channel's crystal in our DFT code (4 atoms): 11 s on 16 vCPUs (Intel Xeon).", "melt, quench and vibrations of the glass with PET-MAD, 6 runs (120 atoms): 3,420 to 3,560 s each on 4 vCPUs (AMD EPYC).", "r²SCAN relaxation of the glass in our DFT code, 6 runs (120 atoms): 211 to 1,237 s each on 16 vCPUs (AMD EPYC).", "levels of the glass in our DFT code, once with HSE06 and twice with dielectric-dependent PBE0, 6 runs (120 atoms): 498 to 1,607 s each on 16 vCPUs (AMD EPYC, Intel Xeon).", "melt and quench of the insulator on the channel with PET-MAD, 10 runs (297 atoms): 1,267 to 2,185 s each on 16 vCPUs (AMD EPYC).", "r²SCAN relaxation of the stack in our DFT code, 10 runs (387 atoms): 347 to 1,345 s each on 16 vCPUs (AMD EPYC, Intel Xeon)."]}